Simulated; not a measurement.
{"formula": "Au4Al", "space_group": "I4/m", "property": "Bader charges", "method": {"name": "r²SCAN, with Bader's analysis of the density", "program": "our DFT code", "known_error": "In our tests on over 100 crystals, our DFT code's and VASP's mean charges of an element differed by 0.01 e in the median, and by about 0.3 e at most, in perchlorates, where our DFT code's match a calculation with all the electrons."}, "notes": ["A Bader charge is not an oxidation state: in a salt it's usually smaller, and in an alloy it also counts how the atoms share the space.", "Our own script averages the atoms' charges, and gives any maximum of the density on a bond between two like atoms of a non-metal or metalloid to those atoms.", "Electrons between the atoms, as in an electride, count as an atom's unless the density has a maximum there.", "The values leave out spin–orbit coupling."], "caution": "The crystal's structure or ground state is in some doubt; see the notes after the results.", "values": {"mean_charges_e": {"Au": -0.52, "Al": 2.09}, "mean_basin_volumes_Å3": {"Au": 19.9, "Al": 5.5}}, "structure": {"cell": {"a": 7.532, "c": 2.995}, "sites": [["Au", "8h", 0.2229, 0.4217, 0], ["Al", "2a", 0, 0, 0]], "relaxed_in": "r²SCAN", "starting_structure": "a calculated one from the Alexandria database"}, "ground_state": {"method": "r²SCAN", "program": "our DFT code", "energy_above_hull_meV_per_atom": 19, "magnetic_order": "none"}, "notes_on_the_results": {"notes": ["The remaining notes are on the crystal's structure and ground state.", "The crystal lies 19 meV per atom above another structure of this formula, a measured one (COD 1523317) in space group P2_13."]}, "run_times": {"this_property": ["Our DFT code, r²SCAN single point with Bader charges (5 atoms, 1,029 k-points): 8 s on 4 vCPUs (AMD EPYC)."]}}